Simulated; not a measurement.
{"formula": "SrCa2Zn2", "space_group": "P4/mbm", "property": "relaxed structure and formation energy", "method": {"name": "r²SCAN", "program": "dft", "known_error": "On alloys and other crystals with few anions or none in our tests, it missed measured formation enthalpies by 0.05 eV per atom and volumes by 1.5% on average. Its competing phases and elements may have used any of our builds. Put on one zero, their energies agreed within 0.13 meV per atom in nine of ten, but about one magnetic run in fifty ended in another state."}, "notes": ["A learned potential took the relaxation's first steps, and DFT finished it. No distortion of lower symmetry was looked for, except any that an order of spins or orbitals brings, so the crystal may be unstable against one.", "The hull is built from a list of measured and predicted phases of these elements, in the same method. Most of those were relaxed by a learned potential and then loosely by DFT, which in a few left the potential's cell as it was.", "The states at the Fermi level are averaged over about 0.1 eV.", "The formation energy is relative to fcc Sr (ferromagnetic in r²SCAN, unlike the real metal; the moments lower that metal by about 8 meV per Sr atom), fcc Ca and hcp Zn."], "values": {"formation_energy_eV_per_atom": -0.165, "energy_above_hull_meV_per_atom": 37, "cohesive_energy_eV_per_atom": 1.95, "band_gap_eV": 0.0, "states_at_fermi_level_per_eV_per_atom": 0.66, "unenhanced_sommerfeld_coefficient_mJ_per_K2_per_mol_of_atoms": 1.55, "density_g_per_cm3": 3.25, "volume_Å3_per_atom": 30.48, "magnetic_order": "none", "dimensions_of_bonding": 3, "is_polar": false, "nearest_neighbours_Å": {"Zn–Zn": 2.57, "Ca–Zn": 3.26, "Sr–Zn": 3.28}, "neighbours": {"Sr": "4 Zn at 3.28 Å and 8 Ca at 3.81 Å [distorted cuboctahedron]", "Ca": "6 Zn (4 at 3.26 and 2 at 3.43 Å), 4 Sr at 3.81 Å and 1 Ca at 3.84 Å", "Zn": "1 Zn at 2.57 Å, 6 Ca (4 at 3.26 and 2 at 3.43 Å) and 2 Sr at 3.28 Å"}, "lowest_mixture_of_other_formulas": [{"formula": "CaZn", "space_group": "Pnma", "share_of_atoms": 0.8, "formation_energy_eV_per_atom": -0.252, "structure_is_by_analogy": true}, {"formula": "Sr", "share_of_atoms": 0.2}], "energy_above_that_mixture_meV_per_atom": 37}, "structure": {"cell": {"a": 8.131, "c": 4.61}, "sites": [["Sr", "2a", 0, 0, 0], ["Ca", "4h", 0.1669, 0.6669, 0.5], ["Zn", "4g", 0.3882, 0.8882, 0]], "relaxed_in": "r²SCAN", "before_relaxation": {"source": "a calculated one from the Alexandria database", "space_group": "P4/mbm", "cell": {"a": 8.245, "c": 4.526}, "sites": [["Sr", "2a", 0, 0, 0], ["Ca", "4h", 0.166, 0.666, 0.5], ["Zn", "4g", 0.384, 0.884, 0]]}}, "notes_on_the_results": {"notes": ["Another structure of this formula, one from Alexandria in space group Cmmm, lies 24 meV per atom below the crystal. That structure has a formation energy of −0.189 eV per atom and 31.8 Å³ per atom, and is listed with 5 atoms in its primitive cell. On its own mesh of k-points, that structure's gap is zero in r²SCAN.", "No lower state came from starting with parallel spins."]}, "run_times": {"relaxation_and_ground_state": ["The learned potential PET-MAD, first guess at the structure, which DFT may not use (10 atoms): 8 s on 4 vCPUs (AMD EPYC).", "r²SCAN single point, 5 runs (10 atoms): from 14 s (108 k-points, light settings) to 32 s (108 k-points, spin-polarised, light settings) on 4 vCPUs (Intel Xeon), summing to 2.1 min.", "r²SCAN relaxation, 2 runs (10 atoms): 11 s (128 k-points, 7 steps) and 13 s (300 k-points, 5 steps) on 16 vCPUs (Intel Xeon).", "r²SCAN single point with band energies (10 atoms, 160 k-points, bands at 93 k-points): 11 s on 16 vCPUs (Intel Xeon).", "Together these used 18 vCPU-minutes."]}}